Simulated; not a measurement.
{"formula": "Ni3IrGa4", "space_group": "I4/mmm", "property": "optical response and colour of a metal", "method": {"name": "r²SCAN", "program": "dft", "known_error": "In our tests on 21 metals, its reflectance near 633 nm missed the measured one by 4 percentage points in the median, but by 19 to 28 in copper, TiN and AuAl₂, and in an earlier test by 38 in VN."}, "notes": ["The spectrum is that of independent particles, without local fields or spin–orbit coupling. The free electrons' damping isn't calculated, but taken as 0.1 eV. The transitions between bands are smeared by 0.1 eV, and their lifetimes, which would smooth peaks and dips, are left out.", "A reflectance is a flat surface's at normal incidence, and the colour is that of its mirror reflection in daylight. They and ε are means over polarisations. The film is free-standing and has that mean ε, and the sunlight is AM1.5G. The sphere is far smaller than the wavelength, and a value for a range is a mean over photon energy.", "These are the figures of the magnetic order that is given, and can change much with that order. The plasma energy and colour can be far off if the moments are false.", "The lowest plasmon is taken as the first energy at which ε₁ rises through zero with an ε₂ under 2, or under 5 if that zero is sharp. The strongest peak of energy loss can lie far higher. Over 8 eV ε₁ often grazes zero, so the plasmon can be many eV wide, and another zero could have counted. Its energy hasn't been tested against measurement."], "caution": "The crystal's structure or ground state is in some doubt; see the notes after the results.", "structure": {"cell": {"a": 3.993, "c": 12.576}, "sites": [["Ni", "2a", 0, 0, 0], ["Ni", "4e", 0, 0, 0.2555], ["Ir", "2b", 0, 0, 0.5], ["Ga", "8g", 0, 0.5, 0.1304]], "relaxed_in": "r²SCAN", "starting_structure": "a calculated one from the Alexandria database"}, "values": {"unscreened_plasma_energy_of_free_electrons_eV": 4.4, "least_unscreened_plasma_energy_over_polarisations_eV": 3.76, "polarisation_of_plasmon_and_onset": "across c", "lowest_plasmon_eV": 19.12, "interband_onset_eV": null, "reflectance_percent": {"450 nm": 44, "550 nm": 46, "633 nm": 47, "650 nm": 48}, "permittivity_at_633_nm": {"ε1": -0.61, "ε2": 12}, "interband_ε2": {"0.5 eV": 80, "0.75 eV": 69, "1 eV": 41, "1.25 eV": 21, "1.5 eV": 15, "2 eV": 12, "3 eV": 11, "5 eV": 9.2}, "plasmonic_quality_−ε1/ε2_at_633_nm": 0.05, "colour_CIELAB": {"L*": 74, "a*": 0, "b*": 2, "C*": 2}, "sunlight_absorbed_by_an_opaque_piece_percent": 41, "daylight_through_a_10_nm_film_percent": 33, "width_of_hyperbolic_range_eV": 0.0, "absorption_of_a_small_sphere_in_water_um2_per_um3": {"400 to 700 nm": 19, "700 to 1350 nm": 6.7}, "mean_interband_ε2_from_800_to_2500_nm": 42}, "ground_state": {"method": "r²SCAN", "program": "dft", "energy_above_hull_meV_per_atom": 68, "magnetic_order": "ferromagnetic", "kind_of_order_is_decided_in_this_method": false}, "notes_on_the_results": {"notes": ["The free electrons' plasma energy is 4.40 eV (4.7 across c and 3.8 along c). The plasmon is given for light polarised across c, where the crystal conducts best. That polarisation's ε₁ first rises through zero at 1.86 eV, but with an ε₂ of 11 that is too damped to count as a plasmon. The lowest zero that is sharp, or has little loss, is the plasmon at 19.12 eV.", "Up to 8 eV, the mean ε₂ of the transitions between bands has a local peak of 14 at 6.2 eV. For light polarised across c, the ε₂ of the transitions between bands is already over 1 at 0.3 eV, the lowest energy that is looked at, so no onset is given. A clear window, in which it stays under 1 just above the plasmon, is looked for only where the plasmon lies under 5 eV.", "At 633 nm, by axis, ε is 1.4 + 12i across c and −4.7 + 14i along c. Depending on the polarisation, it reflects 43% across c and 56% along c, a contrast of 13 points.", "Between 0.5 and 5 eV, a small sphere of it in water absorbs with its most prominent peak at 4.08 eV, where its cross-section for each volume is 34 μm² per μm³ and ε is 1.1 + 7.1i for the polarisation that absorbs most. The sphere's plasmon needs ε₁ near −3.5 and a small ε₂.", "From 1.86 eV to 3.71 eV, ε₁ is negative for one polarisation and positive for another, and that is the widest of several such stretches. But to count as hyperbolic it has to be larger in size than ε₂ in both, and no such range is 0.05 eV wide. Within that stretch it comes nearest at 2.12 eV, where ε is 2.4 + 12i across c and −2.8 + 15i along c.", "The remaining notes are on the crystal's structure and ground state.", "The magnetic order is undecided, since the lowest states are too close to rank with confidence. DFT often gives a metal weak moments that the real one lacks, so this one's may not be real."]}, "run_times": {"this_property": ["r²SCAN single point with independent-particle optics (8 atoms, 972 k-points, 486-point k-mesh for the optics, 117 bands, k·p interpolation between the k-points, spin-polarised): 2.4 min on 4 vCPUs (AMD EPYC)."]}}